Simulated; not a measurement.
{"formula": "LaY7O12", "space_group": "C2/c", "property": "elastic stiffness", "method": {"name": "r²SCAN, from the stresses under strains of about 1% with the atoms relaxed, at 0 K", "program": "dft", "known_error": "In our tests of r²SCAN on semiconductors and insulators without moments, the bulk modulus was typically 6% from the measured one (167 crystals), and the shear modulus 4%, mostly too high (57)."}, "notes": ["The constants are the independent ones, in Voigt's notation, with x along a and y in the plane of a and b.", "The first three moduli are a polycrystal's, as Hill's means of Reuss's and Voigt's bounds, and they give the sound speeds and the Debye temperature. The hydrostatic bulk modulus is a single crystal's, in the limit of zero pressure. The minimum conductivity is Cahill's estimate of what vibrations alone would carry in the same solid fully disordered, at high temperature, and isn't the crystal's.", "An elastically stable crystal can still have unstable vibrations.", "The remaining notes are on the crystal's structure and ground state.", "The gap in r²SCAN is typically 20 to 30% too narrow, by our tests."], "structure": {"cell": {"a": 15.083, "b": 10.706, "c": 10.697, "beta": 134.75}, "sites": [["La", "4a", 0, 0, 0], ["Y", "4b", 0, 0.5, 0], ["Y", "4e", 0, 0.2235, 0.25], ["Y", "4e", 0, 0.7151, 0.25], ["Y", "8f", 0.2194, 0.2513, 0.721], ["Y", "8f", 0.2463, 0.4982, 0.5269], ["O", "8f", 0.0967, 0.3718, 0.4577], ["O", "8f", 0.1067, 0.1333, 0.7555], ["O", "8f", 0.1278, 0.3584, 0.0296], ["O", "8f", 0.1333, 0.1453, 0.2381], ["O", "8f", 0.1407, 0.404, 0.7699], ["O", "8f", 0.1463, 0.107, 0.5146]], "relaxed_in": "r²SCAN", "starting_structure": "an ordered model of a disordered alloy, made by putting other elements into a structure from the Materials Project or the Crystallography Open Database and relaxing it with the learned potential PET-OMat"}, "values": {"bulk_modulus_GPa": 145, "shear_modulus_GPa": 62.2, "young_modulus_GPa": 163, "poisson_ratio": 0.31, "elastically_stable": true, "elastic_constants_GPa": {"C11": 236, "C12": 111, "C13": 91.4, "C22": 213, "C23": 112, "C33": 231, "C44": 73.6, "C55": 50.9, "C66": 69.0, "C15": 0.0, "C25": -0.1, "C35": 0.4, "C46": 0.2}, "density_g_per_cm3": 5.16, "hydrostatic_bulk_modulus_GPa": 145, "bulk_modulus_bounds_GPa": [145, 145], "shear_modulus_bounds_GPa": [61.4, 63.1], "universal_anisotropy_index": 0.14, "bulk_over_shear_modulus": 2.34, "young_moduli_along_x_y_z_GPa": [172, 136, 166], "linear_compressibilities_along_x_y_z_per_TPa": [2.26, 2.31, 2.31], "longitudinal_sound_speed_km_per_s": 6.65, "transverse_sound_speed_km_per_s": 3.47, "mean_sound_speed_km_per_s": 3.89, "debye_temperature_K": 466, "minimum_lattice_thermal_conductivity_W_per_m_K": 1.2}, "ground_state": {"method": "r²SCAN", "program": "dft", "energy_above_hull_meV_per_atom": 13, "magnetic_order": "none"}, "run_times": {"this_property": ["r²SCAN relaxation in a fixed cell for the elastic constants, 9 runs (40 atoms, 32 k-points): from 19 s (3 steps) to 46 s (4 steps) on 16 vCPUs (AMD EPYC), summing to 4.5 min."]}}